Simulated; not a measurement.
{"formula": "K2LiGaF6", "space_group": "Fm-3m", "property": "point defect", "of": {"defect": "Mg on Ga's site"}, "method": {"name": "r²SCAN supercell at one k-point, searched from several starting structures in PBEsol, relaxed in VASP, given its energies by single points in our DFT code, corrected for its size, and set against HSE06's band edges", "program": "VASP 6.6.1 for the supercells' structures, with our DFT code for their energies, our DFT code for the band edges and the permittivity, and pydefect 0.10.1 for the correction", "known_error": "Twenty-four acceptors' levels were 0.26 eV from measured ones on average, and mostly too deep, and localised holes were up to 0.8 eV too deep; formation energies were 0.5 eV off for Schottky and Frenkel pairs, nearly all in halides, and a like calculation of neutral oxygen vacancies was 0.8 eV off. All those tests but the oxygen vacancies' had VASP's energies for the supercells, and not our DFT code's. The cells weren't relaxed again in our DFT code, which would usually change the energies only slightly. A capture's relaxation and emission peak are more sensitive to that."}, "notes": ["Charges from +1 to −1 were calculated, in a supercell of 60 atoms whose images lie 9.7 Å apart. There, at one mean-value k-point, away from Γ, VASP relaxed nine defect structures with PBEsol, and then, with r²SCAN, the best at each charge that the defect held. A relaxation stops, often at its first step in the second functional, once it is predicted to gain under 4 meV more in the first or 8 meV in the second, and that gain is counted. One that runs out of steps may have up to 50 meV left. The size correction (after Kumagai and Oba) uses a static permittivity of 7.3.", "The remaining notes are on the crystal's structure and ground state.", "The gap of a halide in r²SCAN is typically 25 to 35% too narrow, by our tests."], "caution": "Some of these results are doubtful; see the notes after them.", "structure": {"cell": {"a": 7.926}, "sites": [["K", "8c", 0.25, 0.25, 0.25], ["Li", "4a", 0, 0, 0], ["Ga", "4b", 0.5, 0.5, 0.5], ["F", "24e", 0.2604, 0, 0]], "relaxed_in": "r²SCAN", "starting_structure": "a calculated one from the Materials Project"}, "values": {"host_band_gap_eV": 9.03, "stable_charges": [0, -1], "further_charges_may_be_stable": true, "transition_levels": [{"charges": "0/-1", "above_valence_band_eV": 2.94, "below_conduction_band_eV": 6.09, "kind": "hole localised at the defect"}], "formation_energy_with_fermi_level_at_valence_band_top_eV": {"0": 0.22, "-1": 3.16}, "formation_energy_with_fermi_level_in_mid_gap_eV": -1.36, "growth_for_these_energies": {"favours_the_defect": "most", "chemical_potentials_from_elements_at_0_K_eV": {"Mg": -9.82, "Ga": -9.8}, "in_equilibrium_with": ["F₂ gas at 1000 K and 1 bar", "solid LiF from the Materials Project", "solid K₂MgF₄ from the Materials Project"]}, "unpaired_electrons": {"0": 1, "-1": 0}, "capture_of_a_carrier": {"charge_before": 0, "captures": "electron", "zero_phonon_line_eV": 6.09, "relaxation_energy_eV": 2.78, "mean_phonon_energy_meV": 52, "huang_rhys_factor": 53.7, "classical_barrier_to_nonradiative_capture_eV": 0.98, "emission_peak_if_radiative_eV": 3.31, "emission_width_at_300_K_eV": 1.02}}, "ground_state": {"method": "r²SCAN", "program": "our DFT code", "energy_above_hull_meV_per_atom": 0, "magnetic_order": "none"}, "notes_on_the_results": {"notes": ["Aligned by the mean electrostatic potential, HSE06's valence-band top lies 1.11 eV below r²SCAN's, and its conduction-band bottom 0.34 eV above r²SCAN's, whose gap is 7.58 eV with the supercell's settings. Unless it is said below, a deep level stays put while those edges move, so its depth changes by that edge's shift.", "The formation energies and levels are from single points in our DFT code with r²SCAN, at the same k-point, on the structures that VASP relaxed: the perfect cell's and the defect's at charges of +1, 0 and −1, and also as the trapped hole distorts it. The elements' energies are our DFT code's too, as the chemical potentials are. The structures, the spins, the orbitals that decide which states count and the relaxation that follows a capture are VASP's. So are r²SCAN's own gap and band edges above, and the energy by which the perfect crystal traps a carrier, which therefore compares only roughly with the energies here.", "At the level (0/−1) the hole is localised on a pair of F that were 2.79 Å apart. Its energy is taken from the orbital that it empties, in the distorted cell with that orbital filled, since r²SCAN would spread it out, and moves with the valence-band top from r²SCAN to HSE06. It isn't known whether the defect can turn positive, since no starting structure put a second hole into the first one's distortion.", "At a charge of −1, it has 6 F at 1.97 Å, where Ga had 6 F at 1.90 Å. At a charge of 0 the defect has the localised hole. It is shared by two F, which close from 2.79 to 2.04 Å and hold 49% of its orbital each.", "At a charge of 0 the defect can capture an electron from the conduction-band bottom, which frees 6.09 eV. The atoms then move, by 3.6 amu^½ Å in mass-weighted distance, and give 2.78 eV to phonons, so the emission peaks at 3.31 eV. Of that relaxation, 0.74 eV is the correction for the cell's size, mostly for the ions' polarisation beyond it. The motion and its forces are only those within the cell. By the forces that set off that motion, the phonons' mean energy is 52 meV, and so the Huang–Rhys factor is 54. That makes the band 0.89 eV wide at half its height in the cold, and 1.02 eV at 300 K. The two states' parabolas cross 0.98 eV up, which is the classical barrier to capture without light. Any error in HSE06's gap passes into these energies. Stiff modes rule the phonons' mean energy, so the Huang–Rhys factor is a lower bound. The electron is taken from its band's edge, though by this method it first traps itself in this crystal, by 1.52 eV, which would lower the zero-phonon line by as much. In our tests in GaN, this method's emission peaks were 0.15 to 0.9 eV too low.", "By this method a hole also traps itself in the perfect crystal, by 1.59 eV, so no more than the rest of its depth binds it to the defect.", "F₂ is taken as no richer than at 1000 K and 1 bar, and all else is at 0 K. With the Fermi level less than 5.87 eV below the conduction-band bottom its energy is below zero, so it would form until it had pushed the Fermi level back.", "Only the nearest neighbours are listed, so longer bonds may be left out. HSE06 often makes so wide a gap too narrow, by a few tenths of an eV or, in the widest, by over 2 eV, so levels may lie further from one edge or both than is given, and one just inside the true gap may be missed. The edges' error also passes into the formation energies of charged states, and of those with a shallow or localised carrier."]}, "run_times": {"this_property": ["Our DFT code, r²SCAN single point, 6 runs: from 4 s (10 atoms, 4×4×4 k-mesh) to 2.3 min (60 atoms, 1 k-point, spin-polarised, charged cell) on 4 vCPUs (Intel Xeon), summing to 5.0 min.", "Our DFT code, HSE06 single point (10 atoms, 4×4×4 k-mesh): 14 s on 16 vCPUs (Intel Xeon).", "Our DFT code, r²SCAN single point with band energies (10 atoms, 5×5×5 k-mesh, bands at 4 k-points): 8 s on 4 vCPUs (Intel Xeon).", "Our DFT code, r²SCAN DFPT Γ-point phonons, permittivity and Born charges with their ground state (10 atoms, 4×4×4 k-mesh, further k-points of its own for the field's response): 56 s on 4 vCPUs (Intel Xeon).", "pydefect, finite-size charge corrections, 15 runs: 2 to 4 s each on 4 vCPUs (Intel Xeon), summing to 37 s.", "Our DFT code, r²SCAN single point with band energies (10 atoms, 5×5×5 k-mesh, bands at 16 k-points): 5 s on 4 vCPUs (Intel Xeon).", "Its runs, timed or not, include those on the perfect crystal, and any on an element, but not those behind its hull of competing phases."]}}